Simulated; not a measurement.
{"formula": "Cs3Y3PuS8", "space_group": "R-3m", "property": "relaxed structure and formation energy", "method": {"name": "r²SCAN+rVV10", "program": "dft", "known_error": "On compounds of Pa to Cm in our tests, with or without rVV10, it missed over 50 measured formation enthalpies by 0.07 to 0.08 eV per atom and 147 volumes by 2.2% on average."}, "notes": ["A learned potential took the relaxation's first steps, and DFT finished it. No distortion of lower symmetry was looked for, except any that an order of spins or orbitals brings, so the crystal may be unstable against one.", "The values with spin–orbit coupling rest on a further run, with no atom moved and the spins started along c. All the others leave it out. With Pa to Cm we haven't tested the coupling's effect on the formation energy against measurement, and it can differ much between functionals and between programs.", "The hull is built from a list of measured and predicted phases of these elements, in the same method. Most of those were relaxed by a learned potential and then loosely by DFT, which in a few left the potential's cell as it was.", "In our tests the cohesive energies of 22 transition metals missed by 0.4 eV per atom on average, and a compound carries its elements' errors in proportion.", "In our tests the cohesive energies of Th to Cm missed by up to 1 eV per atom.", "The density takes Pu's mass number as 244.", "A label such as S1 counts that element's sites, in the structure's order.", "The formation energy is relative to bcc Cs, hcp Y (ferromagnetic in r²SCAN+rVV10, unlike the real metal; the moments lower that metal by about 40 meV per Y atom), distorted δ-Pu (not its usual form, antiferromagnetic in r²SCAN+rVV10, unlike the real metal) and orthorhombic S₈.", "Our list of phases has no other structure of this formula, so none was compared.", "A partly filled 5f shell has several states in r²SCAN, and a calculation can end in one that is up to 0.1 eV per atom above the lowest, with another gap and another ranking of the magnetic orders.", "The moments on plutonium are the spins alone, without the orbital moment, which opposes the spin and is usually as large or larger. The real moments on plutonium, and their order, may be quite different, or they may vanish. With five 5f electrons plutonium's real moment is about 1 μB at most, and with six it is zero, so a larger spin here doesn't mean a larger real moment.", "Plutonium has no stable isotope, so this crystal is radioactive.", "With spin–orbit coupling a gap in r²SCAN+rVV10 is usually too narrow, so it needn't be nearer the real one than the gap without.", "r²SCAN+rVV10 can choose the wrong magnetic order, or give one to a crystal that really has none."], "caution": "Some of these results are doubtful; see the notes after them.", "structure": {"cell": {"a": 8.047, "c": 24.391}, "sites": [["Cs", "9d", 0.5, 0, 0.5], ["Y", "9e", 0.5, 0, 0], ["Pu", "3a", 0, 0, 0], ["S", "6c", 0, 0, 0.273], ["S", "18h", 0.164, 0.836, 0.0595]], "relaxed_in": "r²SCAN+rVV10", "before_relaxation": {"source": "a calculated one from the Alexandria database", "space_group": "R-3m", "cell": {"a": 8.122, "c": 24.598}, "sites": [["Cs", "9d", 0.5, 0, 0.5], ["Y", "9e", 0.5, 0, 0], ["Pu", "3a", 0, 0, 0], ["S", "6c", 0, 0, 0.2733], ["S", "18h", 0.1633, 0.8367, 0.0589]]}}, "values": {"formation_energy_eV_per_atom": -2.104, "energy_above_hull_meV_per_atom": 8, "cohesive_energy_eV_per_atom": 5.02, "band_gap_eV": 0.84, "gap_is_direct": false, "least_direct_gap_eV": 0.97, "density_g_per_cm3": 4.25, "volume_Å3_per_atom": 30.4, "magnetic_order": "ferromagnetic", "kind_of_order_is_decided_in_this_method": false, "net_moment_μB_per_formula_unit": 4.0, "formation_energy_with_spin_orbit_eV_per_atom": -2.111, "band_gap_with_spin_orbit_eV": 0.65, "dimensions_of_bonding": 3, "is_polar": false, "nearest_neighbours_Å": {"Pu–S": 2.71, "Y–S": 2.75, "Cs–S": 3.48}, "neighbours": {"Cs": "6 S at 3.48 Å", "Y": "6 S (2 at 2.75 and 4 at 2.76 Å) [YS₆ octahedron, angles 84 to 96°]", "Pu": "6 S at 2.71 Å [PuS₆ octahedron, angles 86 to 94°]", "S1": "3 Y at 2.75 Å and 3 Cs at 3.48 Å", "S2": "1 Pu at 2.71 Å, 2 Y at 2.76 Å and 2 Cs at 3.48 Å"}, "lowest_mixture_of_other_formulas": [{"formula": "CsYS2", "space_group": "P6_3/mmc", "share_of_atoms": 0.739, "formation_energy_eV_per_atom": -2.181, "structure_is_by_analogy": true}, {"formula": "Pu3S5", "space_group": "Pnma", "share_of_atoms": 0.123, "formation_energy_eV_per_atom": -2.043, "structure_is_by_analogy": true}, {"formula": "CsPu2S6", "space_group": "Immm", "share_of_atoms": 0.092, "formation_energy_eV_per_atom": -1.545, "structure_is_by_analogy": true}, {"formula": "CsY3S5", "space_group": "Pnma", "share_of_atoms": 0.046, "formation_energy_eV_per_atom": -2.333, "structure_is_by_analogy": true}], "energy_above_that_mixture_meV_per_atom": 8}, "notes_on_the_results": {"notes": ["Through its 6 S, Y shares edges with 4 Y and 2 Pu. Through its 6 S, Pu shares edges with 6 Y. That count leaves out Cs.", "The relaxed crystal is itself among the listed phases, one from Alexandria.", "The magnetic order is undecided, since the lowest states are too close to rank with confidence.", "The gap depends on the order: in r²SCAN+rVV10 and on the same k-points, another state, with opposed spins and no net moment, has a gap that is 0.13 eV wider.", "The band gap is indirect, from Γ to the zone-boundary point k = (0, 0.5, 1). Both edges of the gap belong to the majority spin. The least direct gap within one spin lies at the zone-boundary point k = (0, 0.5, 1). r²SCAN puts the filled 5f levels of plutonium too high and the empty ones too low, so the real gap may be much wider than r²SCAN's. Here k is in the reciprocal axes of the conventional cell.", "A run with spin–orbit coupling can settle in several states, so it was started both afresh and from the saved density of a run without the coupling. The start from the density gives the values with the coupling, since it ended 30 meV per Pu atom below the fresh start, which had a gap of 0.95 eV. These starts can't rule out a still lower state. Each run that read the density was on the DFT code, and its time includes a repeat of the run that saved it."]}, "run_times": {"relaxation_and_ground_state": ["The learned potential PET-OMat, first guess at the structure, which DFT may not use (15 atoms): 8 s on 4 vCPUs (AMD EPYC).", "r²SCAN+rVV10 single point, 4 runs (15 atoms, spin-polarised): from 1.8 min (25 k-points, light settings) to 6.5 min (25 k-points) on 4 vCPUs (Intel Xeon), summing to 14 min.", "r²SCAN+rVV10 single point, 9 runs (spin-polarised): from 35 s (15 atoms, 128 k-points) to 4.9 min (30 atoms, 48 k-points) on 16 vCPUs, summing to 15 min.", "r²SCAN+rVV10 relaxation, 2 runs (spin-polarised): 3.1 min (15 atoms, 50 k-points, 6 steps) and 4.3 min (30 atoms, 24 k-points, 5 steps) on 16 vCPUs (Intel Xeon).", "r²SCAN+rVV10 single point with band energies, 3 runs (15 atoms, spin-polarised): from 69 s (3×3×3 k-mesh, bands at 12 k-points) to 1.9 min (84 k-points, bands at 99 k-points) on 16 vCPUs (Intel Xeon), summing to 4.5 min.", "r²SCAN+rVV10+SOC single point with band energies, 2 runs (15 atoms, 3×3×3 k-mesh): 4.2 min (bands at 12 k-points) and 9.1 min (with a search for the band edges over many further k-points) on 16 vCPUs.", "r²SCAN+rVV10+SOC single point with band energies, 2 runs (15 atoms, 3×3×3 k-mesh): 11 min (bands at 12 k-points) and 38 min (with a search for the band edges over many further k-points) on 4 vCPUs (Intel Xeon).", "Together these used 15 vCPU-hours."]}}